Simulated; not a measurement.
{"formula": "CoGa", "space_group": "C2/m", "property": "plasma frequency and Fermi velocity", "method": {"name": "r²SCAN", "program": "The DFT code and BoltzTraP2 26.3.1", "known_error": "In our tests on 28 metals, its plasma frequencies missed the measured ones by 13% in the median and were mostly too high, most of all in the magnets Fe and FeSn, at 1.7 and 2.6 times the measured."}, "notes": ["BoltzTraP2 interpolated the bands from 2521 irreducible k-points. The sums over the Fermi surface are at 300 K, without spin–orbit coupling. The plasma frequency is Drude's, unscreened. All electrons are taken to have one mean free path λ, which isn't calculated. Correlations that make electrons heavier are left out.", "These are the figures of the magnetic order that is given, and can change much with that order.", "The remaining notes are on the crystal's structure and ground state.", "r²SCAN puts the magnetic metals Cr, Fe and Co too low in energy beside many of their compounds, so one that has been made can seem unstable, most of all where that element is among its competing phases.", "r²SCAN can give a metal moments that are too large, or that the real one lacks, and can choose the wrong order."], "values": {"plasma_frequency_eV": 2.94, "rms_fermi_velocity_1e5_m_per_s": 3.19, "resistivity_times_mean_free_path_1e-16_ohm_m2": 20.3, "lowest_plasma_frequency_eV": 1.5, "highest_plasma_frequency_eV": 3.71, "resistivity_times_mean_free_path_along_best_axis_1e-16_ohm_m2": 12.3, "resistivity_times_mean_free_path_along_worst_axis_1e-16_ohm_m2": 60.9}, "structure": {"cell": {"a": 16.642, "b": 2.931, "c": 3.994, "beta": 100.94}, "sites": [["Co", "4i", 0.0594, 0, 0.2909], ["Co", "4i", 0.1887, 0, 0.8875], ["Ga", "4i", 0.3195, 0, 0.6171], ["Ga", "4i", 0.4374, 0, 0.206]], "relaxed_in": "r²SCAN", "starting_structure": "a calculated one from the Alexandria database"}, "ground_state": {"method": "r²SCAN", "program": "dft", "energy_above_hull_meV_per_atom": 53, "magnetic_order": "antiferromagnetic"}, "notes_on_the_results": {"notes": ["The plasma frequency is 3.71 eV along b, 3.15 at 14° from c and 1.50 at 14° from the normal to the bc plane, with a root mean square of 2.94. On their own k-mesh, these sums have 0.39 states per eV and atom at the Fermi level.", "The resistivity times λ is 12.3 × 10⁻¹⁶ Ω m² along b, 19.9 at 16° from c and 60.9 at 16° from the normal to the bc plane, with a harmonic mean of 20.3.", "The remaining notes are on the crystal's structure and ground state.", "The crystal lies 53 meV per atom above another structure of this formula, a measured one (COD 1540151) in space group Pm-3m."]}, "run_times": {"this_property": ["r²SCAN single point with band energies, 13 runs (16 atoms, 640 k-points, spin-polarised): from 47 s (bands at 138 k-points) to 77 s (bands at 320 k-points) on 16 vCPUs (AMD EPYC), summing to 15 min.", "BoltzTraP2, band interpolation and Boltzmann transport, 4 runs (16 atoms, 14 bands): from 4 s (138 irreducible k-points) to 31 s (2,521 irreducible k-points) on 4 vCPUs (Intel Xeon), summing to 46 s.", "Together these used 4.0 vCPU-hours."]}}